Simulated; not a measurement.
{"formula": "Ti2NbZn3", "space_group": "P4/mmm", "property": "Bader charges", "method": {"name": "r²SCAN, with Bader's analysis of the density", "program": "our DFT code", "known_error": "In our tests on over 100 crystals, our DFT code's and VASP's mean charges of an element differed by 0.01 e in the median, and by about 0.3 e at most, in perchlorates, where our DFT code's match a calculation with all the electrons."}, "notes": ["Sites are numbered by element in the order of the structure's list, and are given only where an element's atoms differ by 0.05 e or more.", "A Bader charge is not an oxidation state: in a salt it's usually smaller, and in an alloy it also counts how the atoms share the space.", "Our own script averages the atoms' charges, and gives any maximum of the density on a bond between two like atoms of a non-metal or metalloid to those atoms.", "Electrons between the atoms, as in an electride, count as an atom's unless the density has a maximum there.", "The remaining notes are on the crystal's structure and ground state.", "r²SCAN can give a metal moments that are too large, or that the real one lacks, and can choose the wrong order."], "caution": "The crystal's structure or ground state is in some doubt; see the notes after the results.", "values": {"mean_charges_e": {"Ti": 1.02, "Nb": 0.58, "Zn": -0.87}, "charges_of_unlike_sites_e": {"Zn1": -1.0, "Zn2": -0.81}, "mean_basin_volumes_Å3": {"Ti": 12.2, "Nb": 16.2, "Zn": 17.6}}, "structure": {"cell": {"a": 2.827, "c": 11.658}, "sites": [["Ti", "2g", 0, 0, 0.3344], ["Nb", "1a", 0, 0, 0], ["Zn", "1d", 0.5, 0.5, 0.5], ["Zn", "2h", 0.5, 0.5, 0.1701]], "relaxed_in": "r²SCAN", "starting_structure": "a calculated one from the Alexandria database"}, "ground_state": {"method": "r²SCAN", "program": "our DFT code", "energy_above_hull_meV_per_atom": 21, "magnetic_order": "antiferromagnetic", "kind_of_order_is_decided_in_this_method": false}, "notes_on_the_results": {"notes": ["The remaining notes are on the crystal's structure and ground state.", "The magnetic order is undecided, since the lowest states are too close to rank with confidence."]}, "run_times": {"this_property": ["Our DFT code, r²SCAN single point with Bader charges (12 atoms, 648 k-points, spin-polarised): 35 s on 16 vCPUs (AMD EPYC)."]}}